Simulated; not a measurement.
{"formula": "K2Cd(CN)4", "space_group": "Fd-3m", "property": "relaxed structure and ground state", "method": {"name": "r²SCANh", "program": "dft", "in_general": "The crystal is relaxed with density functional theory in a plane-wave PAW code, using r²SCANh, a hybrid of r²SCAN with a tenth of exact exchange, with spin. DFT starts from a learned potential's guess (PET-MAD or PET-OMat) where that lies near the starting structure, and from the starting structure too where the guess goes far. A few collinear magnetic orders are tried wherever a moment survives, and the relaxation keeps the starting symmetry unless such an order lowers it. All this is at 0 K, for perfectly ordered crystals, without zero-point energy, spin–orbit coupling, a Hubbard U or long-range dispersion forces. Here r²SCAN relaxes each crystal first and searches its magnetic orders. r²SCANh then relaxes it again on a coarser k-mesh, and its energy is corrected to the usual mesh by the change that r²SCAN shows between the two. That leaves an error of about 2 meV per atom in an insulator, and up to 20 in a metal. Where both functionals give a crystal no moments and a gap of over 0.15 eV, and r²SCAN shows that the coarser mesh displaces its structure, that is corrected in the same way."}, "structure": {"origin_choice": 2, "cell": {"a": 12.864}, "sites": [["K", "16c", 0, 0, 0], ["Cd", "8b", 0.375, 0.375, 0.375], ["C", "32e", 0.2757, 0.2757, 0.2757], ["N", "32e", 0.2237, 0.2237, 0.2237]], "relaxed_in": "r²SCANh", "starting_structure": "a calculated one from the Materials Project", "before_relaxation": {"space_group": "Fd-3m", "origin_choice": 2, "cell": {"a": 13.063}, "sites": [["K", "16c", 0, 0, 0], ["Cd", "8b", 0.375, 0.375, 0.375], ["C", "32e", 0.2767, 0.2767, 0.2767], ["N", "32e", 0.2249, 0.2249, 0.2249]]}}, "values": {"volume_Å3_per_atom": 24.19, "density_g_per_cm3": 1.84, "formation_energy_eV_per_atom": -0.121, "band_gap_eV": 7.41, "least_direct_gap_eV": 7.49, "magnetic_order": "none"}, "notes_on_the_results": {"notes": ["Relaxed K₂Cd(CN)₄: space group Fd-3m, 22 atoms in the primitive cell, 24.19 Å³ per atom, 1.84 g/cm³", "Neighbours: K has 6 N at 2.92 Å [KN₆ octahedron, angles 76 to 104°]. Cd has 4 C at 2.21 Å [CdC₄ tetrahedron]. C has 1 N at 1.16 Å and 1 Cd at 2.21 Å (N–C–Cd 180°). N has 1 C at 1.16 Å and 3 K at 2.92 Å.", "Formation energy: −0.121 eV per atom, from bcc K (space group Im-3m), hcp Cd (space group P6_3/mmc), graphite (space group P6_3/mmc) and N₂ molecules.", "Magnetism: no moments.", "r²SCAN had relaxed the crystal to 24.21 Å³ per atom.", "Band gap (r²SCANh): 7.41 eV, indirect, from X to Γ. The least direct gap is 7.49 eV, at X. On this structure r²SCAN's gap is 6.52 eV, and its least direct gap is 6.60 eV."]}, "run_times": {"this_calculation": ["The learned potential PET-MAD, first guess at the structure, which DFT may not use (22 atoms): 13 s on 4 vCPUs (AMD EPYC).", "r²SCAN single point, 4 runs (22 atoms): from 7 s (2×2×2 k-mesh) to 43 s (16 k-points, spin-polarised) on 4 vCPUs (Intel Xeon), summing to 1.7 min.", "r²SCAN relaxation (22 atoms, 16 k-points, 4 steps): 15 s on 4 vCPUs (Intel Xeon).", "r²SCANh relaxation (22 atoms, 2×2×2 k-mesh, 4 steps): 21 s on 16 vCPUs (AMD EPYC).", "r²SCAN single point with band energies (22 atoms, 16 k-points, bands at 22 k-points): 14 s on 16 vCPUs (AMD EPYC).", "r²SCAN single point with band energies, 2 runs (22 atoms, 16 k-points): 5 s (bands at 6 k-points) and 34 s (bands at 18 k-points) on 4 vCPUs.", "r²SCANh single point (22 atoms, 2×2×2 k-mesh): 9 s on 16 vCPUs (AMD EPYC).", "Together these used 23 vCPU-minutes."]}}